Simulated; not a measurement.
{"material": "amorphous Si₅₉B₄₁ oxynitride with 52% N", "nominal_atomic_percent": {"B": 16.91, "N": 30.55, "O": 28.2, "Si": 24.33}, "how_its_cells_were_made": "The learned potential PET-MAD-S 1.6 cooled 6 melts of about 103 atoms (starting temperature 3800 to 4300 K) at 110 to 120 K/ps, with its pressure corrected to DFT's, to 45% of their starting temperature, and then to 300 K in a few ps. VASP, in r²SCAN+rVV10 without spin, then relaxed each glass's atoms and volume at 0 K. Springs kept the hot anions from pairing. So fast a quench leaves more disorder than a real glass has, and the composition may really crystallise or unmix.", "caution": "Some of these results are doubtful; see the notes after them.", "cell": "Number 3 of 6. One cell's values scatter about the glass's.", "atoms_in_the_cell": {"B": 17, "N": 31, "O": 29, "Si": 25}, "structure": {"method": "A learned potential's quench, last relaxed in r²SCAN+rVV10 by our DFT code.", "cubic_cell_side_angstrom": 10.649, "positions_angstrom": {"B": [[4.99, 0.39, 2.34], [6.67, 3.49, 3.43], [10.38, 5.44, 8.7], [3.52, 7.72, 5.49], [6.27, 7.53, 3.31], [4.2, 5.01, 9.25], [2.29, 0.18, 9.5], [4.86, 3.27, 0.2], [8.36, 3.96, 8.55], [1.25, 5.19, 5.52], [5.06, 3.07, 5.02], [8.4, 6.16, 7.27], [4.59, 6.8, 2.18], [6.27, 1.23, 0.43], [8.53, 7.29, 3.72], [3.62, 1.44, 0.66], [0.56, 9.53, 2.64]], "N": [[5.59, 7.82, 2.16], [2.22, 3.37, 3.17], [9.04, 5.22, 8.18], [3.49, 0.49, 10.25], [1.03, 5.23, 1.96], [0.27, 4.81, 9.88], [0.06, 10.28, 3.8], [8.87, 3.08, 9.59], [9.36, 6.24, 3.31], [7.09, 7.18, 4.28], [4.56, 5.21, 7.88], [0.86, 10.11, 1.32], [8.83, 7.37, 6.55], [5.99, 2.47, 4.01], [0.91, 1.99, 5.21], [6.99, 6.03, 6.93], [2.62, 0.55, 4.13], [6.61, 0.94, 6.16], [1.51, 5.97, 4.31], [7.2, 3.47, 7.73], [5.27, 10.59, 3.7], [0.7, 8.07, 2.47], [2.82, 7.67, 6.78], [9.3, 0.34, 10.53], [2.65, 9.65, 8.7], [7.21, 4.56, 2.99], [3.84, 5.81, 2.46], [8.33, 9.19, 8.55], [9.97, 3.49, 3.43], [5.95, 0.09, 1.29], [0.25, 2.49, 0.97]], "O": [[0.26, 8.76, 7.79], [6.32, 8.81, 6.27], [1.57, 10.01, 6.16], [8.83, 2.59, 5.71], [7.55, 8.77, 0.46], [6.9, 1.08, 9.89], [5.58, 4.1, 5.7], [8.83, 8.6, 3.59], [9.21, 9.88, 5.97], [4.86, 8.72, 10.44], [9.12, 4.54, 1.18], [5.1, 4.38, 10.09], [5.88, 2.52, 0.76], [1.1, 0.79, 9.65], [3.58, 2.79, 0.34], [3.79, 2.7, 5.22], [9.95, 8.3, 10.64], [5.43, 10.17, 8.41], [4.3, 10.4, 6.18], [0.73, 6.34, 8.32], [2.29, 4.97, 6.41], [4.29, 6.55, 5.44], [3.89, 1.09, 1.96], [8.0, 0.41, 3.88], [8.62, 1.19, 7.9], [3.0, 5.45, 9.71], [0.09, 4.51, 5.8], [1.68, 7.4, 10.63], [3.53, 8.62, 4.48]], "Si": [[4.21, 9.82, 9.41], [9.98, 3.71, 0.08], [1.5, 6.01, 9.79], [3.46, 6.02, 6.79], [8.77, 9.31, 10.11], [7.78, 2.06, 6.84], [6.54, 0.87, 4.41], [6.07, 4.65, 7.14], [8.84, 4.66, 2.77], [0.69, 8.42, 0.77], [9.35, 8.85, 7.31], [0.22, 0.81, 0.4], [9.14, 9.98, 4.37], [3.88, 10.21, 4.63], [0.67, 3.5, 2.34], [2.47, 2.24, 4.4], [1.8, 8.96, 7.38], [2.42, 5.11, 3.03], [6.05, 9.06, 0.86], [1.14, 0.3, 4.93], [0.4, 6.48, 3.05], [10.25, 3.12, 5.08], [8.45, 1.4, 9.5], [5.76, 10.24, 6.85], [7.17, 7.45, 6.04]]}}, "density": {"method": "The volume that VASP's r²SCAN+rVV10 gave after the learned potential's quench.", "known_error": "It was 4% from the measured density (root mean square) in 45 oxide glasses and dense films.", "g_per_cm3": 2.45}, "thermal_conductivity": {"method": "Calculated by the harmonic theory of Allen and Feldman, in r²SCAN+rVV10 without spin, by our plane-wave PAW DFT code. That relaxed the cell's atoms again at its volume, to 0.003 eV/Å, and found its force constants by perturbation theory, at 500 eV and Γ. They were interpolated to 4×4×4 wavevectors, with the long-ranged forces of the Born charges. A mode's diffusivity sums its couplings to the others by the heat flux, and we gave that sum's delta function a Gaussian's standard deviation of 1.9 meV, which is four spacings of the lower half of the modes. The modes have Bose–Einstein statistics, and the structure is frozen at every temperature. Anharmonicity, the long free paths of sound waves, any electrons' heat and a film's interfaces are left out.", "known_error": "It usually reads low, and it failed its check on films. For about 55 bulk oxide glasses at room temperature, it gave a median 0.8 of the measured value, and 0.65 to 1.1 for eight in ten. About a quarter of those were measured as diffusivities, which we multiplied by our own heat capacities. For 19 oxide and nitride films the median was 0.8 too, but that range was 0.5 to 1.6, and it predicted the changes between one laboratory's films no better than assuming none. In–Zn and In–Ga–Zn oxides read 0.45 to 0.75, and no oxide of Hf or Zr could be checked. Other temperatures are nearly unchecked, and the cold values can be much lower still, as Si₃N₄'s was at 100 K.", "at_300_k_w_per_m_k": 1.04, "along_x_y_and_z_at_300_k_w_per_m_k": [1.07, 1.07, 0.988], "by_temperature_w_per_m_k": {"100 K": 0.43, "150 K": 0.654, "200 K": 0.822, "250 K": 0.948, "300 K": 1.04, "400 K": 1.18, "500 K": 1.26, "600 K": 1.32}}, "dielectric_response": {"method": "Perturbation theory in r²SCAN+rVV10 by our DFT code, on a shifted 2×2×2 mesh, with the ions' part from the harmonic modes at Γ. One soft mode can dominate that part in a cell.", "known_error": "These weren't themselves checked against measurements. In 356 oxide cells both constants were a median 2% above those of a method in VASP, whose static constant erred by about 25% against measured oxides. That one was 1.6 to 1.8 times too high for five of nine films with much La or Zr, and only 0.4 to 0.6 of the four highest measured constants, those of Nb₂O₅, SrTa₂O₆, LaLuO₃ and a bismuth borate.", "electronic_dielectric_constant": 2.99, "static_dielectric_constant": 5.29, "mean_born_charges_e": {"B": 2.04, "N": -2.09, "O": -1.79, "Si": 3.27}}, "notes_on_the_results": {"caution": ["In this cell, as last relaxed in r²SCAN+rVV10 by our DFT code, boron has only two neighbours within 2 Å at 3 of 17 sites. The learned potential's fast quench often leaves such atoms, which a real glass needn't have. In r²SCAN+rVV10, cells with them typically have a harmonic mode at 1,800 to 2,100 cm⁻¹, which cells without them lack."]}, "run_times": ["r²SCAN+rVV10 relaxation, perturbation theory with a field and Allen–Feldman sums in our DFT code (102 atoms): 388 s on 16 vCPUs (AMD EPYC)."]}